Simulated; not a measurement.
{"material": "amorphous Hf₂₈La₂₈Al₂₄Ta₂₀ oxide", "family": "amorphous high-κ oxides", "design": {"base": "Hf", "second": "Al", "second_percent": 24, "third": "La", "third_percent": 28, "fourth": "Ta", "fourth_percent": 20, "nitrogen": 0}, "nominal_atomic_percent": {"Al": 8.45, "Hf": 9.86, "La": 9.86, "O": 64.79, "Ta": 7.04}, "method": "The learned potential PET-MAD-S 1.6 cooled 6 melts of about 102 atoms (starting temperature 4100 to 4500 K) at 91 to 99 K/ps, with its pressure corrected to DFT's, to 45% of their starting temperature, and then to 300 K in a few ps. r²SCAN+rVV10 then relaxed each glass's atoms and volume at 0 K. Springs kept the hot anions from pairing. So fast a quench leaves more disorder than a real glass has, and the composition may really crystallise or unmix. VASP then calculated the cells in r²SCAN+rVV10 at one k-point, without spin. A cell counts as relaxed if no force is over 0.15 eV/Å. A learned potential proposes how the ions follow a strain or a field, and directions in which it slides are pinned. That can leave one cell's modulus a fifth too high. The moduli are Voigt's averages, an upper bound. Neighbours are counted within 1.32 times the cation's usual distance to its three nearest anions, and their means are over the cations. The mean bond length averages each kind of bond's median. The formation energy is from the elements' crystals and molecules, whose runs had their own cutoff and k-meshes, with no correction. The electrons' responses are plain r²SCAN's. The spectrum is of independent electrons on a finer mesh, with the empty bands raised by HSE06's shift. Tauc's line is fitted where α is 30,000 to 200,000 per cm, and no gap is given where it ends well below the cells' lowest transitions. The index is at 633 nm, from ε∞ in a finite field, with that spectrum's dispersion.", "check_against_measurements": {"summary": "Against measurements on dense films and bulk glasses of oxides and oxynitrides, this method's mean error, and its root-mean-square error in a change, were: density 1% low and 5% (45 cases); Young's modulus 18% low and 21% (29 cases); index 1% high and 3% (34 cases); dielectric constant κ 3% low and 37% (76 cases); Tauc gap 13% low and 23% (31 cases, and 1 with no value). Over amorphous materials of all sorts, they were 1% high and 2% for 50 bond lengths, and 1% high and 13% for 53 coordination numbers. No formation energy or thermal conductivity was compared.", "properties": {"density": {"bar": "met", "least_change_taken_as_resolved": "12%"}, "Young's modulus": {"bar": "missed, with an error in a change of 21% (23% among films), against a bar of 11% and 64% for predicting no change", "least_change_taken_as_resolved": "26%"}, "refractive index": {"bar": "missed, with an error in a change of 4.1% among films, against a bar of 3.5% and 19% for predicting no change", "least_change_taken_as_resolved": "7%"}, "dielectric constant κ": {"bar": "missed, with an error in a change of 37% (45% among films), against a bar of 15% and 90% for predicting no change", "least_change_taken_as_resolved": "57%"}, "Tauc gap": {"bar": "missed, with an error in a change of 23%, against a bar of 9% and 39% for predicting no change", "least_change_taken_as_resolved": "26%"}, "mean bond length": {"bar": "missed, with an error in a change of 2.7% among films, against a bar of 2% and 22% for predicting no change", "least_change_taken_as_resolved": "4%"}, "mean coordination number": {"bar": "missed, with an error in a change of 13% (15% among films), against a bar of 10% and 69% for predicting no change", "least_change_taken_as_resolved": "17%"}}}, "density_g_per_cm3": {"mean": 6.956, "standard_error": 0.087, "cells": 6}, "youngs_modulus_gpa": {"mean": 105.589, "standard_error": 4.257, "cells": 6}, "refractive_index": {"mean": 1.997, "standard_error": 0.013, "cells": 4}, "static_dielectric_constant": {"mean": 19.077, "standard_error": 0.459, "cells": 4}, "tauc_gap_ev": {"mean": 5.174, "standard_error": 0.074, "cells": 4}, "mean_coordination": {"mean": 6.0, "standard_error": 0.045, "cells": 6}, "mean_bond_length_angstrom": {"mean": 2.163, "standard_error": 0.005, "cells": 6}, "formation_energy_ev_per_atom": {"mean": -3.502, "standard_error": 0.009, "cells": 6}, "reuss_lower_bound_on_youngs_modulus_gpa": 85.48, "neighbours": {"Al": {"O": {"number": 4.538, "median_distance_angstrom": 1.799}}, "Hf": {"O": {"number": 6.167, "median_distance_angstrom": 2.094}}, "La": {"O": {"number": 7.295, "median_distance_angstrom": 2.517}}, "O": {"Al": {"number": 0.594, "median_distance_angstrom": 1.799}, "Hf": {"number": 0.932, "median_distance_angstrom": 2.094}, "La": {"number": 1.121, "median_distance_angstrom": 2.517}, "Ta": {"number": 0.617, "median_distance_angstrom": 1.973}}, "Ta": {"O": {"number": 5.698, "median_distance_angstrom": 1.973}}}, "spectrum": {"note": "Near and below the gap it includes the defect states that so fast a quench leaves.", "photon_energy_ev": [4.2, 4.7, 5.2, 5.7, 6.2, 6.7, 7.2, 7.7, 8.2], "epsilon_2": [0.0, 0.006, 0.05, 0.363, 1.248, 2.55, 3.633, 4.187, 4.33]}, "notes_on_the_results": {"remarks": ["HSE06's highest filled and lowest empty levels at Γ, which may be a defect's, lie 4.77, 5.03, 4.77, 4.58 eV apart in the cells. It puts the six levels on each side of the gap 1.10 eV further apart, on average, than r²SCAN does.", "Tauc's line is fitted to the cells' mean r²SCAN spectrum of independent electrons, raised by that much, where α is 30,000 to 200,000 cm⁻¹. α first reaches 10,000 cm⁻¹ at 5.35 eV and 100,000 cm⁻¹ at 6.00 eV.", "The cells' own indices are 1.958, 2.013, 2.001, 2.015, and those cells' mean density is 7.015 g/cm³."]}, "run_times": ["melt and quench on the learned potential PET-MAD-S 1.6 (with VASP's single points, to correct its pressure), 6 runs (102 to 103 atoms): 7,547 to 12,021 s each on 4 vCPUs (AMD EPYC).", "r²SCAN+rVV10 relaxation in VASP, 6 runs (102 to 103 atoms): 660 to 2,427 s each on 16 vCPUs (AMD EPYC).", "r²SCAN response to a field in VASP, 4 runs (102 to 103 atoms): 1,476 to 4,335 s each on 16 vCPUs (AMD EPYC, Intel Xeon).", "r²SCAN+rVV10 force constants in VASP, 4 runs (102 to 103 atoms): 799 to 3,025 s each on 16 vCPUs (AMD EPYC, Intel Xeon).", "r²SCAN+rVV10 elastic constants in VASP, 6 runs (102 to 103 atoms): 898 to 3,458 s each on 16 vCPUs (AMD EPYC, Intel Xeon).", "HSE06 levels in VASP, 4 runs (102 to 103 atoms): 281 to 578 s each on 16 vCPUs (AMD EPYC).", "r²SCAN optical spectrum in VASP, 4 runs (102 to 103 atoms): 704 to 1,232 s each on 16 vCPUs (AMD EPYC, Intel Xeon)."]}